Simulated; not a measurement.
{"property": "adsorption energy", "adsorbate": "GaMe3", "adsorbate_name": "trimethylgallium", "adsorbate_formula": "C3H9Ga", "surface": "bare cubic TaN(100), distorted", "series": ["Adsorption of compounds of Ga on bare cubic TaN(100), distorted, changing the ligands", "Adsorption of the compounds MMe3 on bare cubic TaN(100), distorted, changing the central atom M", "Adsorption of GaMe3 on the bare (100) faces of cubic nitrides and carbides, changing the compound"], "definition": "The energy of the slab with one adsorbate, less those of the relaxed clean slab and the free adsorbate, so that a negative one means binding. It has no zero-point, thermal or spin–orbit term.", "method": "Plane-wave PAW DFT, with a dipole correction and Gaussian smearing of 0.2 eV, extrapolated to none. r²SCAN+rVV10 relaxed the slabs at a cutoff of 570 eV with a Γ-centred 3×3 mesh. rev-vdW-DF2 and vdW-DF2 each relaxed the lowest structure and its references again, with no search of its own (so a looser form may be lower in it) and with the slab scaled to its own lattice, at 510 eV (570 for vdW-DF2). The free adsorbate is in a box, at Γ with 0.01 eV of smearing, relaxed from a conformer that the learned potential OrbMol chose. The DFT code's cutoffs are the middle of a smooth edge, and its single points have its search for lower electronic states. The slab's runs have no spin.", "slab": "The slab was cut from the bulk crystal, with 3 atomic layers. The lowest is held at the bulk's places. The best arrangements from annealing with the learned potential PET-MAD-S were at most 0.01 eV lower in DFT. Its cell has 48 Ta and 48 N, and one adsorbate on one side, which is 0.65 per nm².", "search": "The learned potential PET-MAD with D3 and another learned potential proposed poses from 240 starts and 48 further moves. DFT took a few steps in 10 trials, and went on to relax 3. The search was for the whole molecule, and didn't look for its reactions, whose products may lie much lower. Starts were put in contact, so a barrier may lie between the gas and a structure here.", "known_errors": "Against 5 measured energies of small molecules on RuO₂, IrO₂ and TiN, r²SCAN+rVV10 failed our check. It missed them by 0.47 eV on average (41% of their mean), mostly binding too strongly. The other methods' errors in the energies were 31% in rev-vdW-DF2, 17% in vdW-DF2 and 36% in RPBE. None of those adsorbates had Ga. Against the RPA on its own structures, on Cu, Ru, Mo and TiN, r²SCAN+rVV10 bound molecules more strongly by 0.42 eV on average (44%, in 38 cases), and atoms and radicals by 0.45 eV (12%, in 17). rev-vdW-DF2 did so by 21% and 13%. In 70 random cases, two searches that were at least as thorough as this one differed by over 0.05 eV in five (by up to 1.2 eV, or about 50%), and in a sixth only one of them found a minimum with the molecule whole. So a lower structure is missed in a few per cent or more. In 25 cases, 1.3 to 2 times the area moved the energy by 0.02 eV on average (1%), and 0.19 at most. On ten metallic faces two more held layers moved CO's and O's energies by 0.06 eV on average (2%), and by 0.13 at most. ", "notes": ["Real cubic TaN has vacancies. This perfect, thin slab distorts, which lifts one top N in four and lowers the energy by about 0.17 eV for each top Ta. That pattern is this cell's, not a measured one, and an adsorbate can change it.", "The energies here count from a higher, metastable form."], "adsorption_energy_eV": {"r²SCAN+rVV10": -1.76, "rev-vdW-DF2": -1.32, "vdW-DF2": -0.6}, "agreement": "The 3 functionals agree on the sign. They span 1.16 eV, or 66% of r²SCAN+rVV10's value.", "log10_of_the_desorption_rate_per_s": {"about": "Only an estimate, which takes the binding energy for the barrier. Its prefactor of 1e16 per second is assumed, and could be off by two or three powers of ten. Each 0.1 eV of error in the energy is about another, and r²SCAN+rVV10 mostly binds too strongly, so the true rate is probably higher, and may lie outside the range. A reaction may come first.", "150 °C": {"r²SCAN+rVV10": -5, "range_over_the_functionals": [-5, 9]}, "300 °C": {"r²SCAN+rVV10": 1, "range_over_the_functionals": [1, 11]}}, "in_r²SCAN+rVV10": {"geometry": {"about": "A bond here is a distance within 0.4 Å of the sum of two covalent radii, or 0.3 Å with H.", "binding": "Its Ga is bonded to 1 N of the surface; 2 of its C are each bonded to 1 Ta of the surface; 2 of its H are each bonded to 1 Ta of the surface.", "bonds_to_the_surface": {"adsorbate Ga (which had bonds to 3 C) to surface N (which had bonds to 5 Ta)": {"ang": [2.03], "bond_index_ICOBI": [0.57]}, "adsorbate C (which had bonds to 1 Ga and 3 H) to surface Ta (which had 5 N among its neighbours)": {"ang": [2.61, 2.61], "bond_index_ICOBI": [0.21, 0.2]}, "adsorbate H (which had bonds to 1 C) to surface Ta (which had 5 N among its neighbours)": {"ang": [2.24, 2.24], "bond_index_ICOBI": [0.06, 0.06]}}, "height_of_its_lowest_Ga_over_the_outermost_N_ang": 1.86, "its_most_changed_bonds_free_and_adsorbed_ang": {"Ga–C": [[1.96, 2.041], [1.96, 2.039], [1.96, 1.977]], "C–H": [[1.09, 1.103], [1.09, 1.103], [1.09, 1.094], [1.093, 1.096]]}, "angles_free_and_adsorbed_deg": {"at its bonded Ga": [[119.9, 120.0, 120.1], [109.7, 110.2, 110.5]]}, "largest_move_in_the_slab_but_for_H_ang": {"N": 0.43}, "shortest_distance_to_its_periodic_images_ang": 7.55}, "parts_of_the_energy_eV": {"straining_the_slab": 0.25, "straining_the_adsorbate": 0.9, "joining_the_two_in_those_shapes": -2.91}, "rVV10's_term_within_the_whole_eV": -0.61, "bader_charges_e": {"net_on_the_adsorbate's_atoms": -0.08, "at_its_closest_bonds_before_and_after": {"adsorbate Ga (which had bonds to 3 C)": [1.31, 1.37], "surface N (which had bonds to 5 Ta)": [-1.77, -1.83], "adsorbate C (which had bonds to 1 Ga and 3 H)": [-0.41, -0.52], "adsorbate H (which had bonds to 1 C)": [-0.01, -0.01]}}, "dipole_of_the_free_adsorbate_debye": 0.0, "work_function_clean_and_covered_eV": [3.35, 3.17], "d_band_centre_of_the_clean_site_from_the_fermi_level_eV": {"Ta": 0.56}, "structure": {"about": "In Å, from the slab's nearest atom, with z along the outward normal.", "cell_ang": [[12.409, 0.0, 0.0], [0.0, 12.409, 0.0], [0.0, 0.0, 26.0]], "adsorbate": ["Ga -0.31 0.00 2.00", "C 1.40 -0.02 3.00", "H 2.01 -0.90 2.80", "H 1.15 -0.03 4.07", "H 2.02 0.86 2.81", "C -1.37 1.68 2.46", "H -1.90 1.28 3.34", "H -2.19 2.23 1.96", "H -0.66 2.43 2.78", "C -1.39 -1.67 2.45", "H -1.93 -1.27 3.32", "H -2.19 -2.24 1.95", "H -0.67 -2.42 2.79"], "nearest_atoms_of_the_slab": ["N 0.00 0.00 0.00", "Ta -1.70 -1.61 -0.13", "Ta -1.70 1.61 -0.13", "N -3.23 -3.13 0.15", "N -3.23 3.13 0.15", "N -0.06 3.14 -0.01", "N -0.06 -3.14 0.00", "N -3.12 0.00 0.26", "N 3.08 0.00 0.11", "Ta 1.67 -1.68 -0.16", "Ta 1.67 1.68 -0.16", "N 3.06 -3.12 0.58", "Ta -1.73 -4.75 -0.17", "Ta -1.73 4.75 -0.17", "Ta -4.64 -1.45 -0.17", "Ta -4.64 1.45 -0.16", "N 3.06 3.12 0.58"]}}, "as_the_other_functionals_relaxed_it": {"rev-vdW-DF2": {"lattice_longer_by_percent": 0.4, "bond_from_its_Ga_to_N_ang": 2.06}, "vdW-DF2": {"lattice_longer_by_percent": 2.9, "binding": "Its Ga is bonded to 1 N of the surface; 2 of its C are each bonded to 1 Ta of the surface.", "bond_from_its_Ga_to_N_ang": 2.2, "clean_slab's_largest_move_from_r²SCAN+rVV10's_scaled_one_ang": 0.5, "note": "Relaxed again without the adsorbate, its slab ended 0.05 eV below its first form in this functional, and its energies count from that lower one."}}, "orbital_levels_from_the_vacuum_eV": {"about": "An empty level within 1.2 eV of the vacuum is left out.", "r²SCAN+rVV10": {"free_adsorbate": {"highest_filled": -6.41}}}, "runs_below": "They are those on the slab with its adsorbate, and any that ran out of memory. The references' had like inputs, and are left out with their warnings. The first steps were stopped after six on purpose, which the DFT code can call a failure.", "run_times": ["run in the DFT code that needed more memory, 14 runs: 126 to 421 s each on 8 vCPUs (AMD EPYC).", "relaxations with a learned potential, and not DFT (109 atoms): 23 s on one shared H100.", "search for poses with the learned potential PET-MAD-S 1.6.0 and D3 (109 atoms): 1,056 s on 16 vCPUs (AMD EPYC).", "r²SCAN+rVV10 first steps from several poses in the DFT code, 3 runs (109 atoms): 1,506 to 2,774 s each on 16 vCPUs (AMD EPYC).", "r²SCAN+rVV10 relaxation, 3 runs (109 atoms): 904 to 1,615 s each on 16 vCPUs (AMD EPYC).", "r²SCAN+rVV10 single point (109 atoms): 1,211 s on 16 vCPUs (AMD EPYC).", "rev-vdW-DF2 relaxation (109 atoms): 699 s on 16 vCPUs (AMD EPYC).", "rev-vdW-DF2 single point (109 atoms): 201 s on 16 vCPUs (AMD EPYC).", "vdW-DF2 relaxation (109 atoms): 1,141 s on 16 vCPUs (AMD EPYC).", "vdW-DF2 single point (109 atoms): 225 s on 16 vCPUs (AMD EPYC)."]}